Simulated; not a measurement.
{"formula": "Cs2KVF6", "space_group": "R-3m", "property": "orbital make-up of the electronic states", "method": {"name": "r²SCAN+U (U = 1 eV on V), with Löwdin's projections of the states", "program": "our DFT code", "known_error": "In our tests on eleven compounds of Cr to Ni, VASP's U, which acts on other orbitals than our DFT code's, gave the d states 1 to 9 points more of the valence edge, in one made the lowest empty state another band's, and moved the d states' centre up by up to 0.4 eV and the anion's p down by up to 0.6 in the five where those were compared, while another choice of orbitals often changes a share by 10 to 60% of itself."}, "notes": ["Our DFT code projects the states on free atoms' orbitals, made orthogonal by Löwdin's method, and our own script averages over energy, so counts and shares are approximate.", "A shell's centre is the mean energy of the middle 80% of its filled states, over all its element's atoms, and its marks are the means around their 10% and 90% points. Its count includes its share of the bonds, so a formally empty shell has one too.", "What a shell has below the lowest energy that is counted, as in the 2s bands of N, O and F, is left out, so its count can be short.", "Energies are from the valence-band top, and states are counted down to −12 eV, or −17 for Cs 5p and K 3p. A shell may have gaps between its marks, so its centre is a mean and needn't be a level. Weight in a distant band can pull a mark far out, and the centre too.", "The U lowers the filled states of the shell that it acts on and raises the empty ones, so these figures depend on its size.", "The shares of the highest filled and the lowest empty state are means over any states that are degenerate with them. Those within 0.3 eV can differ, since a flatter band nearby can outweigh that state.", "The rest of the states lies in shells that aren't named, such as most elements' outer s, or in no orbital, as between the atoms. Most metals' empty p shells aren't projected on, so their neighbours' counts and shares take in part of that weight.", "The empty d shell of Cs isn't projected on, so the other atoms' shares take in part of that weight.", "These states are calculated without spin–orbit coupling, which would split Cs 5p.", "The remaining notes are on the crystal's structure and ground state.", "In our tests on five chlorides and bromides, the gap in r²SCAN with a U was up to 1.5 eV too narrow. We have tested no fluoride, whose gap may be several eV too narrow.", "r²SCAN+U can choose the wrong magnetic order, or give one to a crystal that really has none.", "With a U, an order of the d orbitals can distort a crystal far more than it really does."], "caution": "The crystal's structure or ground state is in some doubt; see the notes after the results.", "values": {"filled_shells": {"Cs 5p": {"electrons_per_atom": 5.9, "centre_eV": -7.87, "lower_mark_eV": -8.1, "upper_mark_eV": -6.9}, "K 3p": {"electrons_per_atom": 6.0, "centre_eV": -12.79, "lower_mark_eV": -12.8, "upper_mark_eV": -12.8}, "V 3d": {"electrons_per_atom": 2.9, "centre_eV": -2.32, "lower_mark_eV": -5.5, "upper_mark_eV": 0.0}, "F 2p": {"electrons_per_atom": 5.7, "centre_eV": -4.43, "lower_mark_eV": -5.5, "upper_mark_eV": -3.6}}, "shares_within_0.3_eV_of_the_valence_band_top_percent": {"V 3d": 80, "F 2p": 19, "the rest": 2}, "shares_within_0.3_eV_of_the_conduction_band_bottom_percent": {"V 3d": 88, "F 2p": 10, "the rest": 2}, "shares_of_the_highest_filled_state_percent": {"V 3d": 79, "F 2p": 19, "the rest": 1}, "shares_of_the_lowest_empty_state_percent": {"V 3d": 87, "F 2p": 11, "the rest": 2}, "other_spins_edge_below_the_valence_band_top_eV": 3.51, "other_spins_edge_above_the_conduction_band_bottom_eV": 1.22, "top_and_bottom_have_opposite_spins": false}, "structure": {"cell": {"a": 6.385, "c": 15.72}, "sites": [["Cs", "6c", 0, 0, 0.2492], ["K", "3a", 0, 0, 0], ["V", "3b", 0, 0, 0.5], ["F", "18h", 0.144, 0.856, 0.5719]], "relaxed_in": "r²SCAN+U (U = 1 eV on V)", "starting_structure": "a measured one from the Crystallography Open Database"}, "ground_state": {"method": "r²SCAN+U", "program": "our DFT code", "energy_above_hull_meV_per_atom": 0, "magnetic_order": "ferromagnetic", "kind_of_order_is_decided_in_this_method": false}, "notes_on_the_results": {"notes": ["The highest energy at which Cs 5p holds most of the states is −7.54 eV, and the next band begins 1.60 eV above that. The highest energy at which K 3p holds most of the states is −12.74 eV, and the next band begins 4.40 eV above that.", "The remaining notes are on the crystal's structure and ground state.", "The crystal's structure is within 0.1 Å of space group Fm-3m.", "The crystal's relaxation began in space group Fm-3m with 10 atoms in the primitive cell, and didn't keep that symmetry.", "The magnetic order is undecided, since the lowest states are too close to rank with confidence.", "The electrons with a U may settle in several states, and this is the lowest that a search found in this cell."]}, "run_times": {"this_property": ["Our DFT code, r²SCAN+U single point with density of states (10 atoms, 5×5×5 k-mesh, 11×11×11 k-mesh for the density of states, spin-polarised): 24 s on 16 vCPUs (AMD EPYC)."]}}